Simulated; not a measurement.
{"formula": "SrPd5", "space_group": "P6/mmm", "property": "surface energy and work function", "of": {"face": "(1 0 -1 0)", "terminations": ["SrPd, with Pd at 1.56 Å beneath it as cut", "Pd, with 2 Pd at 0.78 Å beneath it as cut"]}, "method": {"name": "r²SCAN on a slab", "program": "dft", "known_error": "In our r²SCAN tests, work functions were 0.2 eV too low on average and up to 0.7 (37 faces of 16 crystals), and five elements' mean surface energies within 21% of measurement; compounds' are untested."}, "notes": ["The surface stress is rough: in our test on one face of a metal, it went from 0.8 to 1.9 N/m with the mesh and the thickness.", "The cut breaks 29.4 Sr–Pd (3.12 to 3.48 Å) and 21.0 Pd–Pd (2.70 to 3.12 Å) bonds per nm², for the two new faces together.", "The slab's two sides differ, so its energy and stress are their means, and any pair of numbers is in the order of the terminations.", "The slab is bare and stoichiometric. A learned potential (PET-OMat) chose its cut and starting positions, from which r²SCAN relaxed it, with its middle held. A reconstruction may have been missed, and no other thickness was tried."], "structure": {"cell": {"a": 5.405, "c": 4.399}, "sites": [["Sr", "1a", 0, 0, 0], ["Pd", "2c", "1/3", "2/3", 0], ["Pd", "3g", 0.5, 0, 0.5]], "relaxed_in": "r²SCAN", "starting_structure": "a measured one from the Crystallography Open Database", "slab": {"atoms": 18, "thickness_A": 14.0, "surface_cell": {"a": 4.4, "b": 5.41, "gamma": 90.0}}}, "values": {"mean_surface_energy_J_per_m2": 1.36, "work_function_eV": [2.93, 5.27], "mean_tensile_surface_stress_averaged_over_directions_N_per_m": 0.8, "outer_atoms_move_out_from_slab_middle_A": [{"Sr": -0.17, "Pd": 0.02}, {"Pd": -0.24}]}, "ground_state": {"method": "r²SCAN", "program": "dft", "energy_above_hull_meV_per_atom": 0, "magnetic_order": "none"}, "run_times": {"this_property": ["The learned potential PET-OMat, first guess at the structure, which DFT may not use (6 atoms): 13 s on 4 vCPUs (AMD EPYC).", "The learned potential PET-OMat, screening and relaxations of candidate slabs, 3 runs (at most 112 atoms): from 35 s (1 face) to 2.5 min (12 faces) on 16 vCPUs, summing to 4.2 min.", "r²SCAN relaxation in a fixed cell, 5 runs (cell with vacuum, 4 steps): from 18 s (24 atoms, 49 k-points) to 2.8 min (60 atoms, 24 k-points) on 16 vCPUs (AMD EPYC), summing to 7.0 min.", "r²SCAN single point, 6 runs: from 19 s (24 atoms, 100 k-points, cell with vacuum) to 4.1 min (60 atoms, 48 k-points, cell with vacuum) on 16 vCPUs (AMD EPYC), summing to 9.3 min.", "r²SCAN single point, 3 runs (6 atoms): from 13 s (1,500 k-points) to 44 s (2,100 k-points) on 4 vCPUs (AMD EPYC), summing to 93 s.", "Together these used 5.6 vCPU-hours.", "These runs were for 5 cuts of its faces together."]}}